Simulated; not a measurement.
{"material": "NbNi₃ on α-Ga₂O₃(0001)", "family": "contacts to zinc oxide and gallium oxide", "design": {"semiconductor": "alpha-Ga2O3", "face": "(0001)", "contact": "NbNi3"}, "name": "NbNi₃ on α-Ga₂O₃(0001)", "semiconductor": "alpha-Ga2O3", "semiconductor_face": "(0001)", "contact": "NbNi3", "contact_structure": "relaxed from COD 1522733", "contact_space_group": "Pmmn", "spin": "none, so any magnetic order is left out", "terminating_element": null, "segregated_element": null, "method": "Periodic cells of alternating semiconductor and contact, each with two interfaces and its own orientation of the contact, which takes the strain. The learned potential PET-MAD chose each cell's endings and arrangement. Our DFT code then relaxed all but the semiconductor's middle in r²SCAN (PAW, 480 eV). A barrier joins r²SCAN's Fermi level to the bulk's HSE06 band edges through the electrostatic potential in that middle, with spin–orbit coupling in the valence edge. It and the interface energy are means of the cell's two interfaces. The interface energy is against the bulk semiconductor and the strained contact, whose strain energy is the learned potential's, at the chemical potentials given, which are in the middle of any range that is left free, and against the pure element for any added atoms. That with no reservoir has each cell at the potentials that favour it least, of those that the two crystals allow. A relaxation has settled once its forces are under 0.12 eV/Å and the next step promises under 0.03 eV, or once they are under 0.35 eV/Å and two steps have gained under 0.03 eV.", "check_against_measurements": {"summary": "This method failed its comparison with measurements on such contacts. Against published electron barriers of 28 contacts on ZnO and β-Ga₂O₃, it was 0.57 eV off (root mean square), and 0.28 eV too low on average. The difference between two contacts was 0.75 eV off, which is worse than the 0.25 eV of predicting none, as it makes barriers vary with the metal far more than measured ones do. Compounds and interface energies are unchecked. That comparison came before the search was made to favour stoichiometric faces, and a rerun of most of its cases was still worse than predicting none. The calculated gaps of ZnO and β-Ga₂O₃ are only 2.50 and 4.19 eV, against a measured 3.35 (as quoted in Allen's thesis, University of Canterbury, 2008) and 4.88 (as quoted by Mock et al., Physical Review B 96, 245205, 2017), so hole barriers are probably too low. So these values are this method's, and aren't known to be a real contact's.", "properties": {}}, "notes": ["with one cell, the barrier is that of the arrangement found, and another search could give a different one", "every interface is clean and at 0 K; the search lets the outer 3 to 4 Å of each crystal mix, which for a reactive metal can take up most or all of the contact, as that may be only 11 Å thick", "the search is short and can miss the lowest arrangement, and the barriers have no image lowering or band bending", "the k-mesh is shifted to leave out the zone's centre, so states at a band's very edge aren't sampled; a negative barrier means that the Fermi level lies in the band, and its size is rough", "VASP supplied the band edges' small steps from the k-mesh to the true extrema, and the spin–orbit shift", "in choosing the cells, any more or less O than a stoichiometric face has was priced at whichever end of the semiconductor's range of chemical potentials favours it least"], "caution": "Some of these results are doubtful; see the notes after them.", "electron_barrier_eV": 0.67, "hole_barrier_eV": 3.96, "hse06_band_gap_eV": 4.62, "interface_energy_J_per_m2": 1.54, "interface_energy_with_no_reservoir_J_per_m2": 1.68, "values_are": "means over the cells", "cells_without_a_result": 0, "barrier_standard_error_eV": 0.58, "barrier_standard_error_is": "from the difference between a cell's two interfaces", "chemical_potentials_against_the_elements_eV": {"Ga": -2.59, "O": -1.72, "Nb": -0.56, "Ni": -0.19}, "cells": [{"contact_face": "(001)", "contact_strains_percent": [2.4, -1.6], "area_angstrom2": 43.0, "formula": "Ga40Nb13Ni35O60", "electron_barrier_eV": 0.67, "hole_barrier_eV": 3.96, "interface_energy_J_per_m2": 1.54, "rough_electron_barriers_at_the_semiconductors_upper_and_lower_faces_from_the_field_in_its_middle_eV": [0.09, 1.24], "k_mesh": [6, 4, 1], "largest_force_eV_per_angstrom": 0.032, "relaxation_settled": true, "thickest_mixed_layer_angstrom": 0.0, "contact_atoms": 48, "contact_atoms_over_3.6_angstrom_from_the_semiconductors": 32, "structure_from_the_learned_potential": {"lattice_angstrom": [[4.984, 0.0, 0.0], [0.0, 8.633, 0.0], [-1.45, -1.348, 36.525]], "species": ["Nb", "Nb", "Ni", "Ni", "Ni", "Ni", "Ni", "Ni", "Ni", "Ni", "Ni", "Ni", "Ni", "Ni", "Nb", "Nb", "Ga", "Ga", "O", "O", "O", "O", "O", "O", "Ga", "Ga", "Ga", "Ga", "O", "O", "O", "O", "O", "O", "Ga", "Ga", "Ga", "Ga", "O", "O", "O", "O", "O", "O", "Ga", "Ga", "Ga", "Ga", "O", "O", "O", "O", "O", "O", "Ga", "Ga", "Ga", "Ga", "O", "O", "O", "O", "O", "O", "Ga", "Ga", "Ga", "Ga", "O", "O", "O", "O", "O", "O", "Ga", "Ga", "Ga", "Ga", "O", "O", "O", "O", "O", "O", "Ga", "Ga", "Ga", "Ga", "O", "O", "O", "O", "O", "O", "Ga", "Ga", "Ga", "Ga", "O", "O", "O", "O", "O", "O", "Ga", "Ga", "Ga", "Ga", "O", "O", "O", "O", "O", "O", "Ga", "Ga", "Nb", "Nb", "Nb", "Ni", "Ni", "Ni", "Ni", "Ni", "Ni", "Ni", "Ni", "Ni", "Ni", "Ni", "Nb", "Nb", "Nb", "Nb", "Ni", "Ni", "Ni", "Ni", "Ni", "Ni", "Ni", "Ni", "Ni", "Ni", "Ni", "Ni", "Nb", "Nb"], "cartesian_positions_angstrom": [[4.076, 3.062, -14.211], [4.086, 7.402, -14.196], [1.576, 7.39, -14.061], [1.592, 3.075, -14.059], [0.31, 5.239, -13.383], [2.829, 5.246, -13.377], [2.837, 0.906, -13.314], [0.375, 0.9, -13.291], [2.74, 7.408, -11.951], [2.893, 3.072, -11.95], [0.397, 3.063, -11.95], [0.252, 7.39, -11.904], [4.05, 5.145, -11.252], [4.099, 0.948, -11.211], [1.534, 5.217, -11.165], [1.67, 0.985, -10.972], [2.715, 7.217, -9.683], [4.872, 2.916, -9.68], [1.63, 5.653, -9.167], [1.684, 0.086, -9.049], [4.054, 1.334, -9.043], [1.699, 2.712, -9.05], [4.119, 4.467, -9.022], [4.296, 7.104, -8.831], [2.46, 4.251, -8.09], [0.014, -0.007, -8.031], [2.501, 1.424, -7.674], [4.924, 5.748, -7.641], [0.937, 4.316, -6.817], [3.251, 2.966, -6.782], [0.782, 1.304, -6.753], [0.781, 7.282, -6.737], [3.217, 5.603, -6.73], [3.445, 0.021, -6.722], [0.002, 2.868, -5.91], [2.49, 7.192, -5.893], [4.984, -0.006, -5.271], [2.502, 4.327, -5.288], [1.734, 8.503, -4.483], [4.233, 1.574, -4.496], [1.52, 2.879, -4.523], [4.241, 4.183, -4.51], [1.731, 5.878, -4.489], [4.002, 7.187, -4.498], [2.492, 1.439, -3.657], [0.0, 5.755, -3.657], [0.0, 2.878, -3.064], [2.492, 7.194, -3.064], [0.757, 4.445, -2.24], [3.249, 2.75, -2.24], [0.979, 1.439, -2.24], [3.249, 0.128, -2.24], [0.757, 7.066, -2.24], [3.471, 5.755, -2.24], [2.492, 4.316, -1.417], [0.0, 0.0, -1.417], [2.492, 1.439, -0.823], [0.0, 5.755, -0.823], [4.228, 1.311, 0.0], [1.736, 3.006, 0.0], [4.005, 4.316, 0.0], [1.736, 5.627, 0.0], [4.228, 7.322, 0.0], [1.513, 8.633, 0.0], [0.0, 2.878, 0.823], [2.492, 7.194, 0.823], [2.492, 4.316, 1.417], [4.984, 8.633, 1.417], [3.249, 5.884, 2.24], [0.757, 4.188, 2.24], [3.471, 2.878, 2.24], [0.757, 1.567, 2.24], [3.249, 8.505, 2.24], [0.979, 7.194, 2.24], [0.0, 5.755, 3.064], [2.492, 1.439, 3.064], [0.0, 2.878, 3.657], [2.492, 7.194, 3.657], [1.729, 2.747, 4.514], [4.232, 4.442, 4.512], [1.515, 5.762, 4.515], [4.223, 7.067, 4.514], [1.742, 0.123, 4.517], [4.007, 1.444, 4.516], [2.492, 4.317, 5.29], [4.986, 8.634, 5.297], [-0.003, 5.757, 5.892], [2.494, 1.439, 5.897], [0.762, 1.306, 6.758], [3.246, 3.006, 6.76], [3.254, 5.63, 6.758], [0.975, 4.328, 6.766], [3.468, 8.636, 6.775], [0.741, 7.317, 6.775], [0.002, 2.875, 7.53], [2.484, 7.192, 7.528], [2.496, 4.316, 8.123], [4.976, 0.01, 8.141], [4.22, 1.572, 9.004], [1.506, 2.895, 9.008], [1.773, 5.894, 9.011], [1.72, 8.521, 9.022], [4.195, 4.227, 9.028], [4.018, 7.198, 9.057], [0.05, 5.766, 9.788], [2.48, 1.449, 9.843], [4.966, 2.884, 10.345], [2.491, 7.245, 10.357], [0.653, 4.481, 11.199], [3.249, 2.729, 11.212], [0.755, 7.061, 11.257], [0.963, 1.523, 11.313], [3.207, 0.156, 11.282], [3.324, 5.875, 11.497], [2.381, 4.188, 11.983], [-0.001, 0.01, 12.046], [0.169, 5.788, 13.008], [2.595, 1.591, 13.06], [2.682, 6.303, 13.528], [0.122, 1.85, 13.65], [1.338, 8.288, 14.186], [3.892, 8.328, 14.195], [3.831, 3.849, 14.187], [1.427, 3.859, 14.186], [1.34, 6.039, 15.61], [3.824, 1.732, 15.63], [1.424, 1.731, 15.625], [3.906, 6.046, 15.616], [2.622, 8.171, 16.3], [2.624, 3.906, 16.334], [0.131, 3.853, 16.413], [0.135, 8.22, 16.508], [2.625, 6.044, 17.844], [2.628, 1.726, 17.839], [0.134, 6.035, 17.94], [0.136, 1.731, 17.952], [1.378, 3.886, 18.659], [1.384, 8.198, 18.689], [3.873, 3.886, 18.663], [3.874, 8.197, 18.691], [1.38, 6.044, 20.104], [1.377, 1.725, 20.114], [3.875, 6.043, 20.109], [3.875, 1.724, 20.111], [2.621, 3.885, 20.816], [2.63, 8.198, 20.857], [0.131, 3.883, 20.943], [0.138, 8.199, 20.982]]}, "structure_relaxed_in_r2scan": {"lattice_angstrom": [[4.984, 0.0, 0.0], [0.0, 8.633, 0.0], [-1.462, -1.348, 36.502]], "species": ["Nb", "Nb", "Ni", "Ni", "Ni", "Ni", "Ni", "Ni", "Ni", "Ni", "Ni", "Ni", "Ni", "Ni", "Nb", "Nb", "Ga", "Ga", "O", "O", "O", "O", "O", "O", "Ga", "Ga", "Ga", "Ga", "O", "O", "O", "O", "O", "O", "Ga", "Ga", "Ga", "Ga", "O", "O", "O", "O", "O", "O", "Ga", "Ga", "Ga", "Ga", "O", "O", "O", "O", "O", "O", "Ga", "Ga", "Ga", "Ga", "O", "O", "O", "O", "O", "O", "Ga", "Ga", "Ga", "Ga", "O", "O", "O", "O", "O", "O", "Ga", "Ga", "Ga", "Ga", "O", "O", "O", "O", "O", "O", "Ga", "Ga", "Ga", "Ga", "O", "O", "O", "O", "O", "O", "Ga", "Ga", "Ga", "Ga", "O", "O", "O", "O", "O", "O", "Ga", "Ga", "Ga", "Ga", "O", "O", "O", "O", "O", "O", "Ga", "Ga", "Nb", "Nb", "Nb", "Ni", "Ni", "Ni", "Ni", "Ni", "Ni", "Ni", "Ni", "Ni", "Ni", "Ni", "Nb", "Nb", "Nb", "Nb", "Ni", "Ni", "Ni", "Ni", "Ni", "Ni", "Ni", "Ni", "Ni", "Ni", "Ni", "Ni", "Nb", "Nb"], "cartesian_positions_angstrom": [[4.073, 3.067, -14.248], [4.101, 7.401, -14.226], [1.595, 7.39, -14.042], [1.588, 3.082, -14.031], [0.312, 5.237, -13.376], [2.834, 5.249, -13.367], [2.849, 0.905, -13.293], [0.369, 0.912, -13.285], [2.796, 7.4, -11.937], [2.9, 3.081, -11.949], [0.364, 3.074, -11.941], [0.288, 7.393, -11.921], [4.054, 5.185, -11.266], [4.117, 0.943, -11.186], [1.54, 5.208, -11.17], [1.676, 0.998, -10.987], [2.704, 7.219, -9.675], [4.865, 2.925, -9.679], [1.617, 5.654, -9.135], [1.688, 0.092, -9.022], [4.052, 1.355, -8.98], [1.69, 2.715, -8.996], [4.124, 4.454, -8.946], [4.268, 7.118, -8.779], [2.453, 4.25, -8.075], [0.02, -0.001, -8.021], [2.502, 1.428, -7.675], [4.927, 5.743, -7.651], [0.945, 4.325, -6.767], [3.242, 2.968, -6.73], [0.786, 1.297, -6.712], [0.779, 7.281, -6.707], [3.225, 5.604, -6.693], [3.445, 0.032, -6.68], [-0.0, 2.868, -5.91], [2.496, 7.192, -5.898], [4.986, -0.004, -5.275], [2.499, 4.326, -5.291], [1.73, 8.501, -4.455], [4.236, 1.571, -4.465], [1.516, 2.884, -4.487], [4.235, 4.182, -4.48], [1.735, 5.876, -4.459], [4.005, 7.193, -4.47], [2.492, 1.439, -3.657], [0.0, 5.755, -3.657], [0.0, 2.878, -3.064], [2.492, 7.194, -3.064], [0.757, 4.445, -2.24], [3.249, 2.75, -2.24], [0.979, 1.439, -2.24], [3.249, 0.128, -2.24], [0.757, 7.066, -2.24], [3.471, 5.755, -2.24], [2.492, 4.316, -1.417], [0.0, 0.0, -1.417], [2.492, 1.439, -0.823], [0.0, 5.755, -0.823], [4.228, 1.311, 0.0], [1.736, 3.006, 0.0], [4.005, 4.316, 0.0], [1.736, 5.627, 0.0], [4.228, 7.322, 0.0], [1.513, 8.633, 0.0], [0.0, 2.878, 0.823], [2.492, 7.194, 0.823], [2.492, 4.316, 1.417], [4.984, 8.633, 1.417], [3.249, 5.884, 2.24], [0.757, 4.188, 2.24], [3.471, 2.878, 2.24], [0.757, 1.567, 2.24], [3.249, 8.505, 2.24], [0.979, 7.194, 2.24], [0.0, 5.755, 3.064], [2.492, 1.439, 3.064], [0.0, 2.878, 3.657], [2.492, 7.194, 3.657], [1.734, 2.749, 4.489], [4.227, 4.444, 4.485], [1.513, 5.757, 4.487], [4.226, 7.067, 4.488], [1.738, 0.126, 4.49], [4.005, 1.44, 4.49], [2.491, 4.317, 5.3], [4.986, 8.633, 5.304], [-0.002, 5.754, 5.894], [2.493, 1.439, 5.9], [0.757, 1.309, 6.721], [3.25, 3.009, 6.726], [3.248, 5.63, 6.718], [0.973, 4.318, 6.73], [3.47, 8.63, 6.734], [0.746, 7.32, 6.73], [0.002, 2.873, 7.543], [2.484, 7.19, 7.53], [2.494, 4.316, 8.131], [4.975, 0.005, 8.144], [4.221, 1.577, 8.958], [1.508, 2.888, 8.966], [1.757, 5.891, 8.96], [1.731, 8.518, 8.959], [4.205, 4.225, 8.99], [4.005, 7.185, 8.992], [0.041, 5.768, 9.798], [2.484, 1.441, 9.838], [4.976, 2.881, 10.358], [2.486, 7.244, 10.343], [0.672, 4.48, 11.172], [3.251, 2.727, 11.18], [0.734, 7.066, 11.173], [0.986, 1.487, 11.232], [3.233, 0.158, 11.206], [3.311, 5.859, 11.435], [2.4, 4.18, 11.998], [0.009, -0.002, 12.061], [0.179, 5.834, 13.011], [2.584, 1.556, 13.041], [2.707, 6.334, 13.52], [0.11, 1.854, 13.641], [1.331, 8.289, 14.174], [3.907, 8.341, 14.208], [3.832, 3.855, 14.156], [1.414, 3.855, 14.152], [1.342, 6.028, 15.574], [3.831, 1.745, 15.63], [1.412, 1.733, 15.613], [3.912, 6.042, 15.604], [2.619, 8.195, 16.295], [2.616, 3.9, 16.308], [0.124, 3.873, 16.418], [0.137, 8.212, 16.526], [2.623, 6.045, 17.81], [2.618, 1.735, 17.815], [0.133, 6.033, 17.922], [0.127, 1.74, 17.93], [1.373, 3.889, 18.652], [1.386, 8.205, 18.684], [3.863, 3.888, 18.653], [3.867, 8.206, 18.684], [1.377, 6.047, 20.081], [1.362, 1.726, 20.09], [3.88, 6.047, 20.081], [3.874, 1.724, 20.087], [2.618, 3.892, 20.801], [2.627, 8.195, 20.846], [0.126, 3.888, 20.938], [0.136, 8.201, 20.987]]}}], "notes_on_the_results": {"notes": ["at electron barriers under 0.27 eV the Fermi level is inside r²SCAN's own conduction band, whose electrons may hold the barrier up", "the search could add or remove atoms at the chemical potentials given, as if from a reservoir, and the interface energy includes what that gained; had the two crystals been their only source, with pure elements left over, the same cells would give 1.68 J/m², or less if those elements reacted in turn"]}, "run_times": ["structure search with the learned potential PET-MAD, 2 runs (146 to 148 atoms): 861 to 905 s each on 16 vCPUs (AMD EPYC).", "r²SCAN relaxation in our DFT code (148 atoms): 686 s on 16 vCPUs (Intel Xeon).", "r²SCAN single point in our DFT code (148 atoms): 1,315 s on 16 vCPUs (Intel Xeon)."]}